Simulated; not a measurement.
{"formula": "BaNd2Ti3O10", "space_group": "P2_1/m", "property": "relaxed structure and ground state", "method": {"name": "r²SCAN+D3", "program": "our DFT code", "in_general": "The crystal is relaxed with density functional theory in our DFT code, a plane-wave PAW code, using r²SCAN+D3, with spin. That is r²SCAN, a meta-GGA functional, with the D3(BJ) correction for dispersion forces. DFT starts from a learned potential's guess (PET-MAD or PET-OMat) where that lies near the starting structure, and from the starting structure too where the guess goes far. A few collinear magnetic orders are tried wherever a moment survives, and the relaxation keeps the starting symmetry unless such an order lowers it. All this is at 0 K, for perfectly ordered crystals, without zero-point energy, spin–orbit coupling or a Hubbard U. D3 adds an attraction between pairs of atoms, whose strength goes by their elements and their numbers of neighbours. It is used with Becke–Johnson damping and without its three-body term. D4 has one, but its pair terms differ too, since they depend on charges and have other fitted numbers. In the binding between layers, chains or molecules, that difference outweighed the triples in about half of 38 crystals that we compared. For some elements the pairs' strength can change abruptly with the number of neighbours, which put steps of up to 75 meV per atom in the energies of their measured crystals as we scaled the cells. Such steps turned up with Cr, Mn, Fe, Co, Ni, Ge, Mo, Tc, Ru, Pd, In, Sn, W, Re, Tl and Pb, though seldom with some of them.", "caveats": ["Holding 4f in the core leaves false steps in formation energy. Beyond La's own error against measurement, our sesquioxides in plain r²SCAN are bound too weakly by 0.4 eV for each Pr, 0.25 for Nd and 0.1 for Sm, and too strongly by up to 0.1 for Tb to Er and 0.2 for Tm.", "The steps are smaller in alloys. The energy above competing phases mostly cancels these steps. A frozen 4f shell overstates the lanthanides' contraction. In our r²SCAN tests against measured cells, insulators' volumes were typically 2% too large with Pr or Nd and 1 to 2% too small with Dy to Tm, against 0.5% too large with Y, La or Lu.", "Our PAW files hold the 4f electrons of Nd in the core, as those of a trivalent ion, so its 4f moments and levels are left out unless a method treats that shell by name."]}, "notes": ["Nd is calculated as trivalent, with its 4f electrons held in the core, so their moment and levels are left out. Its PAW file is pslibrary's, regenerated by Quantum ESPRESSO 7.5's atomic code with an added f projector that was set by agreement with VASP.", "Holding 4f in the core leaves false steps in formation energy. Beyond La's own error against measurement, our sesquioxides in plain r²SCAN are bound too weakly by 0.4 eV for each Pr, 0.25 for Nd and 0.1 for Sm, and too strongly by up to 0.1 for Tb to Er and 0.2 for Tm. Gd's and Lu's, with 4f in the valence, are 0.15 and 0.2 too weak on that scale. The steps are smaller in alloys. The energy above competing phases mostly cancels these steps. A frozen 4f shell overstates the lanthanides' contraction. In our r²SCAN tests against measured cells, insulators' volumes were typically 2% too large with Pr or Nd and 1 to 2% too small with Dy to Tm, against 0.5% too large with Y, La or Lu."], "values": {"volume_Å3_per_atom": 13.01, "density_g_per_cm3": 5.82, "formation_energy_eV_per_atom": -3.572, "band_gap_eV": 2.79, "magnetic_order_without_4f_moments": "none"}, "structure": {"cell": {"a": 7.675, "b": 7.602, "c": 14.395, "beta": 97.58}, "sites": [["Ba", "2e", 0.1363, 0.25, 0.5173], ["Ba", "2e", 0.6318, 0.25, 0.5474], ["Nd", "2e", 0.2276, 0.25, 0.8483], ["Nd", "2e", 0.2926, 0.25, 0.1479], ["Nd", "2e", 0.7097, 0.25, 0.8454], ["Nd", "2e", 0.8015, 0.25, 0.1478], ["Ti", "2a", 0, 0, 0], ["Ti", "2b", 0.5, 0, 0], ["Ti", "4f", 0.0707, 0.5003, 0.2915], ["Ti", "4f", 0.4233, 0.5043, 0.7057], ["O", "2e", 0.0798, 0.25, 0.2857], ["O", "2e", 0.4161, 0.25, 0.7214], ["O", "2e", 0.5604, 0.25, 0.252], ["O", "2e", 0.5548, 0.25, 1.0243], ["O", "2e", 0.9332, 0.25, 0.9813], ["O", "2e", 0.9469, 0.25, 0.7527], ["O", "4f", 0.0479, 0.0427, 0.1319], ["O", "4f", 0.0897, 0.5406, 0.4123], ["O", "4f", 0.1862, 0.5076, 0.7456], ["O", "4f", 0.2472, 0.0579, 0.9904], ["O", "4f", 0.3186, 0.5119, 0.2709], ["O", "4f", 0.3856, -0.0037, 0.5834], ["O", "4f", 0.4872, 0.4642, 0.8685]], "relaxed_in": "r²SCAN+D3", "starting_structure": "a calculated one from the Materials Project", "before_relaxation": {"space_group": "P2_1/m", "cell": {"a": 7.785, "b": 7.676, "c": 14.544, "beta": 97.55}, "sites": [["Ba", "2e", 0.1287, 0.25, 0.5058], ["Ba", "2e", 0.6348, 0.25, 0.5336], ["Nd", "2e", 0.215, 0.25, 0.8518], ["Nd", "2e", 0.2931, 0.25, 0.1675], ["Nd", "2e", 0.7051, 0.25, 0.844], ["Nd", "2e", 0.7847, 0.25, 0.1351], ["Ti", "2a", 0, 0, 0], ["Ti", "2b", 0.5, 0, 0], ["Ti", "4f", 0.0672, 0.5019, 0.2904], ["Ti", "4f", 0.4213, 0.5004, 0.7055], ["O", "2e", 0.0934, 0.25, 0.2939], ["O", "2e", 0.4216, 0.25, 0.7476], ["O", "2e", 0.5551, 0.25, 0.286], ["O", "2e", 0.5552, 0.25, 0.9846], ["O", "2e", 0.9364, 0.25, 0.9782], ["O", "2e", 0.9505, 0.25, 0.7567], ["O", "4f", 0.0526, 0.048, 0.1316], ["O", "4f", 0.0849, 0.5487, 0.4103], ["O", "4f", 0.1874, 0.5154, 0.7486], ["O", "4f", 0.2447, 0.0459, 0.98], ["O", "4f", 0.3189, 0.5212, 0.2726], ["O", "4f", 0.382, 0.0331, 0.5838], ["O", "4f", 0.4913, 0.5337, 0.8681]]}}, "notes_on_the_results": {"notes": ["Relaxed BaNd₂Ti₃O₁₀: space group P2_1/m, 64 atoms in the primitive cell, 13.01 Å³ per atom, 5.82 g/cm³", "Neighbours: Ba1 has 8 O (6 at 2.65 to 2.79 and 2 at 3.30 to 3.40 Å) [3 more O at 3.80 to 3.86 Å]. Ba2 has 9 O (6 at 2.65 to 2.80 and 3 at 3.16 to 3.18 Å) [1 more O at 3.56 Å]. Nd1 has 11 O (8 at 2.40 to 2.56 and 3 at 3.11 to 3.15 Å) [1 more O at 3.32 Å]. Nd2 has 11 O at 2.38 to 2.86 Å [1 more O at 3.41 Å]. Nd3 has 10 O at 2.40 to 2.98 Å [2 more O at 3.31 Å]. Nd4 has 12 O (8 at 2.39 to 2.72 and 4 at 3.06 to 3.09 Å) [distorted NdO₁₂ cuboctahedron]. Ti1 and Ti2 have 6 O at 1.90 to 1.98 Å [TiO₆ octahedron]. Ti3 and Ti4 have 6 O (5 at 1.75 to 2.00 and 1 at 2.31 to 2.35 Å) [TiO₆ octahedron, uneven bonds, angles 75 to 108°]. O1, O2 and O11 have 2 Ti at 1.91 to 1.97 Å (161 to 173° apart), 2 Nd at 2.46 to 2.73 Å and 1 Ba at 3.16 to 3.30 Å. O3, O6 and O9 have 2 Ti at 1.96 to 2.00 Å (143 to 148° apart) and 2 Nd at 2.38 to 2.53 Å. O4 has 2 Ti at 1.97 Å (150° apart) and 3 Nd (1 at 2.42, 1 at 2.86 and 1 at 2.98 Å). O5 has 2 Ti at 1.98 Å (148° apart) and 3 Nd (1 at 2.43, 1 at 2.72 and 1 at 3.15 Å). O7 has 2 Ti at 1.91 and 2.31 Å and 3 Nd (1 at 2.44, 1 at 2.50 and 1 at 2.89 Å). O8 and O12 have 1 Ti at 1.75 Å and 3 Ba at 2.65 to 2.80 Å. O10 has 2 Ti at 1.97 and 1.98 Å (153° apart) and 3 Nd (1 at 2.50, 1 at 2.68 and 1 at 3.06 Å). O13 has 2 Ti at 1.90 and 2.35 Å and 3 Nd (1 at 2.41, 1 at 2.56 and 1 at 2.78 Å). The shortest Nd–Ti distance is 3.32 Å, Ba–Ti 3.53 Å, Nd–Nd 3.71 Å, Ti–Ti 3.74 Å and Ba–Ba 3.77 Å.", "DFT ends in this structure from a learned potential's guess, which lay near the starting structure.", "Formation energy: −3.572 eV per atom, from bcc Ba (space group Im-3m), double hcp Nd (space group P6_3/mmc), ω-Ti (space group P6/mmm; r²SCAN+D3 puts this form 22 meV per atom lower than hcp Ti) and O₂ molecules.", "Magnetism: no moments survive from a start with parallel spins. Nd's 4f moment is left out, since its 4f electrons are held in the core.", "Band gap (r²SCAN+D3): 2.79 eV. Whether it is direct is left open, since the calculated cell is nearly 2 copies of a smaller one, whose bands it folds together."]}, "run_times": {"this_calculation": ["The learned potential PET-OMat, first guess at the structure, which DFT may not use (64 atoms): 10 s on 4 vCPUs (Intel Xeon).", "Our DFT code, r²SCAN+D3 single point, 2 runs (64 atoms): 40 s (48 k-points) and 68 s (12 k-points, spin-polarised) on 16 vCPUs (Intel Xeon).", "Our DFT code, r²SCAN+D3 relaxation (64 atoms, 12 k-points, 9 steps): 77 s on 16 vCPUs (Intel Xeon).", "Our DFT code, r²SCAN+D3 single point with band energies, 2 runs (64 atoms, 12 k-points): 19 s (bands at 11 k-points) and 75 s (bands at 59 k-points) on 16 vCPUs.", "s-dftd3, D3 dispersion energies at several volumes (64 atoms): 1 s on 4 vCPUs (AMD EPYC).", "Together these used 75 vCPU-minutes."]}}